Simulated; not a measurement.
{"formula": "C12H12BIN2O3", "space_group": "P-1", "property": "relaxed structure and formation energy", "method": {"name": "r²SCAN+rVV10", "program": "dft", "known_error": "On molecular and organic crystals with hydrogen in our tests, none with a Hubbard U, it put 14 formation energies 0.1 eV per atom below their measured enthalpies, and made volumes 5% too small, on average. Its competing phases and elements may have used any of our builds. Put on one zero, their energies agreed within 0.13 meV per atom in nine of ten, but about one magnetic run in fifty ended in another state."}, "notes": ["The values with spin–orbit coupling rest on a further run, with no atom moved. All the others leave it out.", "The hull is built from a list of measured and predicted phases of these elements, in the same method. Most of those were relaxed by a learned potential and then loosely by DFT, which in a few left the potential's cell as it was.", "The formation energy leaves out zero-point energy, which matters with so much hydrogen, and in our tests those of compounds rich in N–H bonds lay 0.06 to 0.19 eV per atom below their measured enthalpies.", "The cohesive energy is relative to free atoms, and not to free molecules.", "An organic compound can lie far above the hull and still keep, since its bonds change only over high barriers.", "The groups are judged by their atoms' distances, and leave out bonds to metals.", "A label such as C1 counts that element's sites, in the structure's order.", "Our list of phases has no other structure of this formula, so none was compared.", "In a crystal of molecules, the gap in r²SCAN+rVV10 was typically 35 to 45% narrower than by G₀W₀ in our tests."], "values": {"formation_energy_eV_per_atom": -0.308, "energy_above_hull_meV_per_atom": 232, "cohesive_energy_eV_per_atom": 5.03, "band_gap_eV": 2.81, "gap_is_direct": false, "least_direct_gap_eV": 2.86, "density_g_per_cm3": 1.93, "volume_Å3_per_atom": 10.29, "magnetic_order": "none", "formation_energy_with_spin_orbit_eV_per_atom": -0.307, "band_gap_with_spin_orbit_eV": 2.73, "least_direct_gap_with_spin_orbit_eV": 2.81, "covalent_groups_of_non_metals_per_formula_unit": {"C6H6N2O": 1, "C6H6BIO2": 1}, "dimensions_of_bonding": 0, "is_polar": false, "nearest_neighbours_Å": {"H–O": 0.97, "H–N": 1.02, "C–H": 1.08, "C–O": 1.25, "C–N": 1.33, "B–O": 1.36, "C–C": 1.39, "C–I": 2.11}, "neighbours": {"C1": "1 O at 1.25 Å, 1 N at 1.33 Å (O–C–N 123°) and 1 C at 1.50 Å", "C2": "3 C (2 at 1.39 and 1 at 1.50 Å)", "C3 and C8": "1 H at 1.09 Å, 1 N at 1.33 to 1.34 Å and 1 C at 1.39 Å (N–C–C 122 to 123°)", "C4, C5, C6, C7, C10 and C12": "1 H at 1.08 to 1.09 Å and 2 C at 1.39 to 1.40 Å (C–C–C 118 to 122°)", "C9": "2 C at 1.40 Å (118° apart) and 1 B at 1.57 Å", "C11": "2 C at 1.39 Å (121° apart) and 1 I at 2.11 Å", "H1, H3, H4, H5, H7, H9, H10 and H11": "1 C at 1.08 to 1.09 Å", "H2": "1 O at 1.01 Å, facing 1 N at 1.67 Å (O–H···N 177°)", "H6 and H12": "1 N at 1.02 Å, facing 1 O at 1.89 to 1.94 Å (N–H···O 155 to 179°)", "H8": "1 O at 0.97 Å, facing 1 O at 1.90 Å (O–H···O 156°)", "B": "2 O at 1.36 and 1.37 Å (119° apart) and 1 C at 1.57 Å", "O1 and O3": "1 H at 0.97 to 1.01 Å and 1 B at 1.36 to 1.37 Å", "O2": "1 C at 1.25 Å", "N1": "2 C at 1.33 and 1.34 Å (119° apart)", "N2": "2 H at 1.02 Å (118° apart) and 1 C at 1.33 Å", "I": "1 C at 2.11 Å"}, "lowest_mixture_of_other_formulas": [{"formula": "C", "share_of_atoms": 0.371}, {"formula": "NH4I", "space_group": "P4/nmm", "share_of_atoms": 0.194, "formation_energy_eV_per_atom": -0.499, "structure_is_from": "the Materials Project"}, {"formula": "(NH4)2B4O5(OH)4·2H2O", "space_group": "P2_1", "share_of_atoms": 0.194, "formation_energy_eV_per_atom": -1.398}, {"formula": "NH3·H2O", "space_group": "Pbca", "share_of_atoms": 0.123, "formation_energy_eV_per_atom": -0.675}, {"formula": "CH4", "space_group": "I-43m", "share_of_atoms": 0.081, "formation_energy_eV_per_atom": -0.258, "structure_is_from": "the Materials Project"}, {"formula": "NH4B3O5", "space_group": "C2/c", "share_of_atoms": 0.038, "formation_energy_eV_per_atom": -1.793, "structure_is_from": "the Materials Project"}], "energy_above_that_mixture_meV_per_atom": 232}, "structure": {"cell": {"a": 5.083, "b": 11.006, "c": 11.958, "alpha": 77.78, "beta": 84.65, "gamma": 77.61}, "sites": [["C", "2i", 0.0225, 0.4435, 0.1761], ["C", "2i", 0.0565, 0.3958, 0.3017], ["C", "2i", 0.0766, 0.7299, 0.5217], ["C", "2i", 0.1028, 0.6873, 0.6385], ["C", "2i", 0.2, 0.1188, 0.0055], ["C", "2i", 0.2382, 0.4325, 0.362], ["C", "2i", 0.2391, 0.067, 0.1207], ["C", "2i", 0.2481, 0.386, 0.4791], ["C", "2i", 0.3526, 0.2039, 0.942], ["C", "2i", 0.4144, 0.8108, 0.8856], ["C", "2i", 0.4331, 0.1035, 0.1738], ["C", "2i", 0.4543, 0.7626, 1.0011], ["H", "2i", 0.0484, 0.0916, 0.9633], ["H", "2i", 0.089, 0.2754, 0.6795], ["H", "2i", 0.1219, -0.0006, 0.1681], ["H", "2i", 0.1973, 0.7949, 0.4721], ["H", "2i", 0.2454, 0.7183, 0.6823], ["H", "2i", 0.2162, 0.5071, 0.0265], ["H", "2i", 0.2639, 0.7823, 0.8441], ["H", "2i", 0.3063, 0.721, 0.2295], ["H", "2i", 0.3642, 0.4988, 0.3205], ["H", "2i", 0.3291, 0.6979, 0.0472], ["H", "2i", 0.3825, 0.4131, 0.5307], ["H", "2i", 0.4165, 0.4653, 0.1452], ["B", "2i", 0.3151, 0.255, 0.8106], ["O", "2i", 0.0758, 0.2581, 0.766], ["O", "2i", 0.1953, 0.5531, 0.8655], ["O", "2i", 0.4824, 0.7039, 0.2619], ["N", "2i", 0.0938, 0.3071, 0.5365], ["N", "2i", 0.2309, 0.4812, 0.1135], ["I", "2i", 0.4875, 0.9773, 0.6537]], "relaxed_in": "r²SCAN+rVV10", "before_relaxation": {"source": "a measured one from the Crystallography Open Database", "space_group": "P-1", "cell": {"a": 5.111, "b": 11.294, "c": 12.093, "alpha": 76.59, "beta": 84.83, "gamma": 78.49}, "sites": [["C", "2i", 0.0223, 0.4424, 0.1764], ["C", "2i", 0.0575, 0.3954, 0.3017], ["C", "2i", 0.0718, 0.7301, 0.5223], ["C", "2i", 0.0976, 0.688, 0.6372], ["C", "2i", 0.2049, 0.1173, 0.0058], ["C", "2i", 0.2335, 0.4328, 0.3614], ["C", "2i", 0.2407, 0.067, 0.1211], ["C", "2i", 0.2459, 0.3861, 0.4776], ["C", "2i", 0.3579, 0.2021, 0.9429], ["C", "2i", 0.4188, 0.8117, 0.8852], ["C", "2i", 0.43, 0.1022, 0.1742], ["C", "2i", 0.4539, 0.7645, 0.9998], ["H", "2i", 0.0764, 0.094, 0.9697], ["H", "2i", 0.087, 0.278, 0.6968], ["H", "2i", 0.1382, 0.0104, 0.1616], ["H", "2i", 0.1754, 0.7869, 0.4831], ["H", "2i", 0.2185, 0.7151, 0.6742], ["H", "2i", 0.222, 0.5, 0.0416], ["H", "2i", 0.2955, 0.7862, 0.8481], ["H", "2i", 0.327, 0.716, 0.233], ["H", "2i", 0.3414, 0.4885, 0.324], ["H", "2i", 0.3487, 0.7089, 0.0399], ["H", "2i", 0.3653, 0.4114, 0.5168], ["H", "2i", 0.386, 0.452, 0.142], ["B", "2i", 0.3224, 0.2524, 0.8111], ["O", "2i", 0.086, 0.2545, 0.768], ["O", "2i", 0.1933, 0.5533, 0.8641], ["O", "2i", 0.4759, 0.7071, 0.2605], ["N", "2i", 0.0953, 0.3065, 0.5363], ["N", "2i", 0.231, 0.4785, 0.1144], ["I", "2i", 0.498, 0.976, 0.6538]]}}, "measured": ["Measured at 100 K: a = 5.111 Å, b = 11.294 Å, c = 12.093 Å, α = 76.59°, β = 84.83° and γ = 78.49° (CrystEngComm, 2015; COD 7219129). The relaxed volume is 4.0% smaller. In the measured cell, the relaxed fractional coordinates put every atom but H within 0.07 Å of its measured place, and every H within 0.25 Å. A measured place of H is often rough, above all where it was found with X-rays, which hardly see H and put it too near the atom that it is bonded to."], "notes_on_the_results": {"notes": ["DFT reaches this structure both by itself and after a learned potential has taken the relaxation's first steps. No distortion of lower symmetry was looked for, except any that an order of spins or orbitals brings, so the crystal may be unstable against one.", "The strongest bonds, judged by their lengths, form separate C₆H₆BO₂I and C₆H₆ON₂ groups, and the shortest contact between those is H–N at 1.67 Å. Between atoms other than H it is O–N at 2.68 Å.", "The formation energy is relative to graphite, H₂ molecules, α-rhombohedral B, O₂ molecules, N₂ molecules and solid I₂.", "No moments survive from a start with parallel spins.", "The band gap is indirect, from Γ to the zone-boundary point k = (0.5, 0.5, 0). The least direct gap lies at the zone-boundary point k = (0.5, 0.5, 0). Here k is in the reciprocal axes of the conventional cell."]}, "run_times": {"relaxation_and_ground_state": ["The learned potential PET-MAD, first guess at the structure, which DFT may not use (62 atoms): 58 s on 4 vCPUs (AMD EPYC).", "r²SCAN+rVV10 single point, 3 runs (62 atoms): from 15 s (12 k-points) to 39 s (16 k-points, spin-polarised) on 16 vCPUs (Intel Xeon), summing to 84 s.", "r²SCAN+rVV10 relaxation, 4 runs (62 atoms): from 17 s (16 k-points, 2 steps) to 43 s (72 k-points, 2 steps) on 16 vCPUs, summing to 2.0 min.", "r²SCAN+rVV10 single point with band energies, 2 runs (62 atoms, 16 k-points): 20 s (bands at 30 k-points) and 45 s (bands at 80 k-points) on 16 vCPUs (Intel Xeon).", "r²SCAN+rVV10+SOC single point with band energies (62 atoms, 12 k-points, bands at 12 k-points): 47 s on 16 vCPUs (Intel Xeon).", "Together these used 88 vCPU-minutes."]}}